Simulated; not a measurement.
{"formula": "La3CeO4Cl4", "space_group": "Pmm2", "property": "orbital make-up of the electronic states", "method": {"name": "r²SCAN+U (U = 1 eV on Ce), with Löwdin's projections of the states", "program": "dft", "known_error": "We haven't tested it with a U on an f shell, and without a U another choice of orbitals often changes a share by 10 to 60% of itself, and typically moves a centre by 0.1 eV, or by 0.3 for an early metal's d and 0.7 for a metal's p."}, "notes": ["The DFT code projects the states on free atoms' orbitals, made orthogonal by Löwdin's method, and our own script averages over energy, so counts and shares are approximate.", "A shell's centre is the mean energy of the middle 80% of its filled states, over all its element's atoms, and its marks are the means around their 10% and 90% points. Its count includes its share of the bonds, so a formally empty shell has one too.", "What a shell has below the lowest energy that is counted, as in the 2s bands of N, O and F, is left out, so its count can be short.", "Energies are from the valence-band top, and states are counted down to −12 eV. A shell may have gaps between its marks, so its centre is a mean and needn't be a level. Weight in a distant band can pull a mark far out, and the centre too.", "The U lowers the filled states of the shell that it acts on and raises the empty ones, so these figures depend on its size.", "The shares of the highest filled and the lowest empty state are means over any states that are degenerate with them. Those within 0.3 eV can differ, since a flatter band nearby can outweigh that state.", "The rest of the states lies in shells that aren't named, such as most elements' outer s, or in no orbital, as between the atoms. Most metals' empty p shells aren't projected on, so their neighbours' counts and shares take in part of that weight.", "The d shells of La and Ce are wide enough to take in part of the neighbours' states, so their weight in the filled states can be too high.", "The f shell of La is empty in the free atom, so its count is mixed in from other states, and its weight in the filled states depends much on the projection.", "r²SCAN puts the empty f levels of La too low, so their share of the lowest empty states can be too high.", "These states are calculated without spin–orbit coupling, which would split Ce 4f.", "The remaining notes are on the crystal's structure and ground state.", "In our tests on UO₂, CeO₂ and CeF₃, the gap in r²SCAN+U was about 1 to 3 eV too narrow (against the measured gaps in Chen and Kaltsoyannis, J. Phys. Chem. C 126, 11426, 2022; Lukens et al., Chemical Science, 2023; and Itoh et al., Journal of Luminescence, 2009).", "r²SCAN+U can choose the wrong magnetic order, or give one to a crystal that really has none."], "caution": "The crystal's structure or ground state is in some doubt; see the notes after the results.", "structure": {"cell": {"a": 4.111, "b": 8.211, "c": 6.937}, "sites": [["La", "1a", 0, 0, 0], ["La", "2h", 0.5, 0.2506, 0.3501], ["Ce", "1b", 0, 0.5, 0.0034], ["O", "1c", 0.5, 0, 0.1753], ["O", "1d", 0.5, 0.5, 0.1728], ["O", "2g", 0, 0.2517, 0.175], ["Cl", "1a", 0, 0, 0.5432], ["Cl", "1b", 0, 0.5, 0.5446], ["Cl", "2h", 0.5, 0.2507, 0.8074]], "relaxed_in": "r²SCAN+U (U = 1 eV on Ce)", "starting_structure": "a guess, made by putting other elements into another crystal's structure, and relaxing or resizing it with learned potentials"}, "values": {"filled_shells": {"La 5d": {"electrons_per_atom": 1.2, "centre_eV": -4.54, "lower_mark_eV": -5.6, "upper_mark_eV": -3.4}, "La 4f": {"electrons_per_atom": 0.2, "centre_eV": -3.61, "lower_mark_eV": -4.8, "upper_mark_eV": -2.9}, "Ce 5d": {"electrons_per_atom": 1.2, "centre_eV": -4.53, "lower_mark_eV": -5.6, "upper_mark_eV": -3.4}, "Ce 4f": {"electrons_per_atom": 1.2, "centre_eV": -0.38, "lower_mark_eV": -3.5, "upper_mark_eV": 0.0}, "O 2p": {"electrons_per_atom": 4.7, "centre_eV": -3.75, "lower_mark_eV": -4.9, "upper_mark_eV": -2.9}, "Cl 3p": {"electrons_per_atom": 5.4, "centre_eV": -4.5, "lower_mark_eV": -5.6, "upper_mark_eV": -3.3}}, "shares_within_0.3_eV_of_the_valence_band_top_percent": {"Ce 4f": 97, "O 2p": 1, "Ce 5d": 1}, "shares_within_0.3_eV_of_the_conduction_band_bottom_percent": {"Ce 4f": 89, "Ce 5d": 4, "La 4f": 3, "La 5d": 2, "O 2p": 1, "the rest": 1}, "shares_of_the_highest_filled_state_percent": {"Ce 4f": 95, "O 2p": 2, "Ce 5d": 2}, "shares_of_the_lowest_empty_state_percent": {"Ce 4f": 53, "La 5d": 17, "La 4f": 12, "Ce 5d": 11, "the rest": 6}, "other_spins_edge_below_the_valence_band_top_eV": 2.7, "other_spins_edge_above_the_conduction_band_bottom_eV": 0.23, "top_and_bottom_have_opposite_spins": false}, "ground_state": {"method": "r²SCAN+U", "program": "dft", "energy_above_hull_meV_per_atom": 0, "magnetic_order": "ferromagnetic", "kind_of_order_is_decided_in_this_method": false}, "notes_on_the_results": {"notes": ["The remaining notes are on the crystal's structure and ground state.", "The magnetic order is undecided, since the lowest states are too close to rank with confidence.", "The gap depends on the order: in r²SCAN+U and on the same k-points, another state, with opposed spins and no net moment, has a gap that is 0.14 eV wider.", "The electrons with a U may settle in several states, and this is the lowest that a search found in this cell."]}, "run_times": {"this_property": ["r²SCAN+U single point with density of states (12 atoms, 72 k-points, 784-point k-mesh for the density of states, spin-polarised): 1.9 min on 16 vCPUs (Intel Xeon)."]}}